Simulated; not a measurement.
{"formula": "FeNiRh4", "space_group": "Pmmm", "property": "relaxed structure and formation energy", "method": {"name": "r²SCAN", "program": "dft", "known_error": "On magnetic metals in our tests, it missed measured formation enthalpies by 0.08 eV per atom and volumes by 2% on average. Its competing phases and elements may have used any of our builds. Put on one zero, their energies agreed within 0.13 meV per atom in nine of ten, but about one magnetic run in fifty ended in another state."}, "notes": ["A learned potential took the relaxation's first steps, and DFT finished it. No distortion of lower symmetry was looked for, except any that an order of spins or orbitals brings, so the crystal may be unstable against one.", "The hull is built from a list of measured and predicted phases of these elements, in the same method. Most of those were relaxed by a learned potential and then loosely by DFT, which in a few left the potential's cell as it was.", "In our tests the cohesive energies of 22 transition metals missed by 0.4 eV per atom on average, and a compound carries its elements' errors in proportion.", "The states at the Fermi level are averaged over about 0.1 eV.", "A label such as Rh1 counts that element's sites, in the structure's order.", "The formation energy is relative to ferromagnetic bcc Fe, ferromagnetic fcc Ni and fcc Rh.", "Our list of phases has no other structure of this formula, so none was compared.", "r²SCAN puts the magnetic metals Cr, Fe and Co too low in energy beside many of their compounds, so one that has been made can seem unstable, most of all where that element is among its competing phases. In our tests, the formation energies of CoSb, Co₂P, Zr₂Co, HfCo₂, FeGe, FeSi and Cr₃Si lay about 0.1 to 0.2 eV per atom above measured ones, but those of Pt's alloys with Cr or Fe (CrPt₃, FePt, FePt₃ and Fe₃Pt) lay about as far below.", "r²SCAN can give a metal moments that are too large, or that the real one lacks, and can choose the wrong order."], "caution": "Some of these results are doubtful; see the notes after them.", "values": {"formation_energy_eV_per_atom": 0.0, "energy_above_hull_meV_per_atom": 88, "cohesive_energy_eV_per_atom": 5.18, "band_gap_eV": 0.0, "states_at_fermi_level_per_eV_per_atom": 1.18, "unenhanced_sommerfeld_coefficient_mJ_per_K2_per_mol_of_atoms": 2.77, "density_g_per_cm3": 11.13, "volume_Å3_per_atom": 13.09, "magnetic_order": "ferrimagnetic", "kind_of_order_is_decided_in_this_method": true, "net_moment_μB_per_formula_unit": 0.37, "dimensions_of_bonding": 3, "is_polar": false, "nearest_neighbours_Å": {"Rh–Rh": 2.58, "Ni–Rh": 2.62, "Fe–Rh": 2.63}, "neighbours": {"Fe": "10 Rh (8 at 2.63 and 2 at 2.69 Å) and 2 Fe at 2.69 Å [cuboctahedron]", "Ni": "10 Rh (8 at 2.62 and 2 at 2.65 Å) and 2 Ni at 2.69 Å [cuboctahedron]", "Rh1": "7 Rh (1 at 2.58, 4 at 2.65 and 2 at 2.69 Å), 4 Ni at 2.62 Å and 1 Fe at 2.69 Å [cuboctahedron]", "Rh2": "4 Fe at 2.63 Å, 7 Rh (5 at 2.65 and 2 at 2.69 Å) and 1 Ni at 2.65 Å [cuboctahedron]"}, "lowest_mixture_of_other_formulas": [{"formula": "FeRh7", "space_group": "Fm-3m", "share_of_atoms": 0.667, "formation_energy_eV_per_atom": -0.065, "structure_is_from": "Alexandria"}, {"formula": "FeNi2Rh", "space_group": "P4/mmm", "share_of_atoms": 0.333, "formation_energy_eV_per_atom": -0.135, "structure_is_from": "Alexandria"}], "energy_above_that_mixture_meV_per_atom": 88}, "structure": {"cell": {"a": 2.688, "b": 3.672, "c": 7.956}, "sites": [["Fe", "1a", 0, 0, 0], ["Ni", "1h", 0.5, 0.5, 0.5], ["Rh", "2q", 0, 0, 0.3378], ["Rh", "2t", 0.5, 0.5, 0.1665]], "relaxed_in": "r²SCAN", "before_relaxation": {"source": "a calculated one from the Alexandria database", "space_group": "Pmmm", "cell": {"a": 2.708, "b": 3.707, "c": 8.018}, "sites": [["Fe", "1a", 0, 0, 0], ["Ni", "1h", 0.5, 0.5, 0.5], ["Rh", "2q", 0, 0, 0.3371], ["Rh", "2t", 0.5, 0.5, 0.1643]]}}, "notes_on_the_results": {"notes": ["In its magnetic order, a distortion shifts atoms by up to 0.01 Å, which is averaged out in the structure that is given."]}, "run_times": {"relaxation_and_ground_state": ["The learned potential PET-OMat, first guess at the structure, which DFT may not use (6 atoms): 12 s on 4 vCPUs (AMD EPYC).", "r²SCAN single point, 18 runs: from 9 s (6 atoms, 420 k-points, light settings) to 43 s (6 atoms, 1,170 k-points, spin-polarised) on 4 vCPUs (AMD EPYC), summing to 7.1 min.", "r²SCAN single point, 8 runs (spin-polarised): from 22 s (24 atoms, 120 k-points, light settings) to 63 s (24 atoms, 300 k-points) on 16 vCPUs (AMD EPYC), summing to 4.5 min.", "r²SCAN relaxation, 6 runs (spin-polarised): from 16 s (6 atoms, 480 k-points, 6 steps) to 90 s (24 atoms, 120 k-points, 7 steps) on 16 vCPUs (AMD EPYC), summing to 4.0 min.", "r²SCAN single point with band energies (24 atoms, 300 k-points, bands at 144 k-points, spin-polarised): 1.9 min on 16 vCPUs (AMD EPYC).", "Together these used 3.3 vCPU-hours."]}}